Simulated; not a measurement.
{"title": "Br• breaking the Si–Si back bond of (*Si)₃SiF, on Si(111), with one F on each top Si atom", "sort": "a radical's attack on a back bond", "process": "chemical etching, by neutral molecules or atoms in a vacuum, with no ions, light or solvent", "equation": "(*Si)₃SiF + Br(g) → (*Si)₂SiBrF + *Si•", "notation": "A star marks an atom that is bound to the rest of the solid, a dot a dangling bond, and (g) one molecule or atom in the gas.", "surface": "Si(111), with one F on each top Si atom.", "molecules": ["Br, bromine atom"], "series": [{"series": "A radical breaks one of a surface atom's bonds (the surface: Si(111), with one F on each top Si atom; the site: 1; the bond: to *Si (a back bond); the atom's end groups: F; the atom's bonds to the solid: 3; the atom that the radical attacks: the reacting one)", "what_changes": "the etchant", "here": "Br"}, {"series": "A radical breaks one of a surface atom's bonds (the etchant: Br; the atom's end groups: F; the atom's bonds to the solid: 3; the atom that the radical attacks: the reacting one; the kind of bond: one to the solid)", "what_changes": "the surface and its site", "here": "Si(111), with one F on each top Si atom; site 1; (*Si)₃SiF; bond to *Si (a back bond)"}, {"series": "A radical breaks one of a surface atom's bonds (the etchant: Br; the surface: Si(111), with one F on each top Si atom; the site: 1; the atom's end groups at first: F; the atom that the radical attacks: the reacting one; the kind of bond: one to the solid; the earlier steps' gas: F₂)", "what_changes": "the number of earlier steps on that atom", "here": "0, (*Si)₃SiF, bond to *Si (a back bond)"}], "method": {"slab": "The slab was cut from the bulk crystal, with 3 bilayers and an H-capped back. The lowest bilayer and its H are held. For this record DFT relaxed all but the 27 held atoms of the slab's 72 (Si₅₄H₉F₉), in a periodic cell of 11.53 by 11.53 Å at 120° (1.15 nm²) that is 25 Å high.", "dft": "Plane-wave PAW DFT, with a cutoff of 570 eV (around which the plane waves fade out), a 2×2 mesh of k-points shifted from Γ by 0.5 and 0.5 of a step, Gaussian smearing of 0.01 eV and a dipole correction. Each gas is one molecule in a box, at the same cutoff. Structures were converged on r²SCAN+rVV10's own forces, to 0.03 eV/Å unless a doubt says otherwise, by our optimiser, in which a learned potential only chooses the next point. Each energy is then a single point with a search for lower electronic states, magnetic ones included. The values in HSE06-D3(BJ), rev-vdW-DF2 and RPBE are such single points on r²SCAN+rVV10's structures, and not those methods' own minima or saddles. RPBE has no dispersion term, so can put a state that dispersion binds, as it does a large adsorbed molecule, far too high.", "search": "Paths were searched with the potential PET-MAD (PET-MAD-S 1.6, learned from r²SCAN without spin), with D3(BJ) added. From 3 choices of reacting atoms it relaxed 103 poses with the bonds half made, tried to climb from 11 of them to saddles, and drove the bonds from 26 other starts, and found 27 paths, repeats included. 7 of the lowest paths were then tried in DFT. The record gives one that runs downhill from the gas if there is one, and otherwise the lowest, preferring those without side reactions. A lower path, or another reaction altogether, may exist. Any barrier between the gas and the path's start wasn't searched for in DFT. Beside those counts, a second search from 29 new starts, with another learned potential, offered DFT one further path. Paths that begin after some other reaction were refused. That was so for 1 of the first search's tries, so another reaction may come first. The lowest product was also sought by a second search, from new starts. Products with no other broken bond were also sought from every side of the bond. In a further try DFT led the etchant to the bond along 5 open lines, which PET-MAD had helped to choose. On a line, one of the etchant's atoms was held near points 0.2 Å apart while the rest relaxed roughly, and was then let go. Saddles were sought freely from the humps of any line that ended as asked. Of 5 starts, 4 gave the step's new bonds with no other change, and 1 took the etchant to another atom or bond. On 1 line of the former, the saddle that was found led elsewhere. DFT then repeated 2 refused starts, from this try or the earlier searches, with the same step at any atom that is equivalent by symmetry now counting. That gave no whole path that could be used.", "clusters": "A value “on a cluster” is the slab's in HSE06-D3(BJ), plus the named method's less HSE06-D3(BJ)'s on H15BrFSi7, which is cut from each structure around the reacting atoms, with H on its 15 cut bonds. A gas is its own cluster. Those runs are the DFT code's, all-electron and scalar-relativistic, with the functionals in x2c-TZVPPall with added diffuse functions, and with no counterpoise correction. CCSD(T) is on restricted Hartree–Fock orbitals, with a frozen core and frozen natural orbitals, in x2c-TZVPPall, and MP2 adds the step to x2c-QZVPPall with diffuse functions, without extrapolating. Whatever the cluster leaves out, such as most of a molecule's binding by dispersion, stays the hybrid's. As a test of the cut, the change from r²SCAN+rVV10 to HSE06-D3(BJ) in the reaction energy differs by 0.06 eV between cluster and slab, or 6% of that value.", "zero_point_terms": "They are harmonic, from the vibrations of 9 atoms at and around the reacting bonds, with all the others held.", "warnings": "The optimiser's points go through the program's interface for dynamics, which can warn of a trajectory's energy whenever the search jumps to an unrelated structure. A real change of electronic state at a given structure shows against its single point, and is then listed as a doubt."}, "known_errors": ["For five abstractions of H from silanes and germane by H or Br atoms in the gas, whose measured activation energies are 0.03 to 0.22 eV, r²SCAN+rVV10 and HSE06-D3(BJ) gave no barrier, and CCSD(T) on r²SCAN+rVV10's paths was 67% too low, so all missed our mark. The highest step of one atom's removal didn't predict the measured activation energies of eight whole etches of Si and SiO₂, and missed our mark. Three of those, all by halogens or their atoms, had a stage for which no path to a stable product was found, and the other five were off by 0.8 eV on average (about 80%).", "In a random 44 steps with a whole barrier, a harder search from another seed moved that by a mean 0.04 eV (3%), and lowered no highest saddle by over 0.05 eV, but in two it found only a barrier 0.3 or 0.5 eV (5 or 48%) higher. Of eight with a partial or stray path, it lowered one by 1.05 eV (75% of those barriers' mean). Of 11 with no barrier, it gave a saddle in one. ", "Energies are electronic ones, extrapolated to no smearing, with no zero-point, thermal or entropy terms and no spin–orbit coupling. They hold for this slab and coverage, and the slab's size wasn't varied for this case."], "doubts": ["Semilocal DFT spreads an unpaired electron too widely, which usually lowers a radical's barriers, and can remove them.", "Spin–orbit coupling is left out. It lowers a free halogen atom more than a bound one, so energies from the gas are too low, slightly for Cl and most for I.", "The full, ordered layer is an idealised ending.", "Some of these results are doubtful; see the notes after them."], "reacting_bonds": {"mechanism_searched": "The radical binds to the reacting Si atom, and the bond parts. An attack on the bond's other atom is another step.", "site_and_mechanism": "directly", "bonds_to_form": ["Si46–Br73"], "bonds_to_break": ["Si46–Si45"]}, "outcome": "No saddle was found, and the barrier is unknown. It's probably small, as the path reached the product from a minimum with no clear hump.", "values": [{"quantity": "barrier", "definition": "No saddle was found, in r²SCAN+rVV10. The other methods didn't test that.", "eV": null}, {"quantity": "reaction energy", "definition": "The energy of the path's end less that of the reactants apart. It's negative where the step releases energy. The product is the minimum in which this path ends, and may not be the lowest.", "eV": {"r²SCAN+rVV10": -1.16, "CCSD(T) on a cluster": -0.8, "HSE06-D3(BJ)": -1.01, "rev-vdW-DF2": -1.16, "RPBE": -0.49, "ωB97M-V on a cluster": -0.85}, "agreement": "The slab's 3 methods with dispersion agree on the sign, and span 0.15 eV, or 13% of r²SCAN+rVV10's value. RPBE, without dispersion, has the same sign as r²SCAN+rVV10.", "zero_point_term_to_add_eV": {"r²SCAN+rVV10": 0.01}}], "notes": ["A separate search over sites and conformers found no product of this equation alone that lies more than 0.05 eV below this path's.", "CCSD(T) on a cluster gave no energy for the path's start. A closed shell or a doublet on the cluster can't stand for the slab's spin.", "HSE06-D3(BJ)'s values, and those on a cluster that build on them, are less sure, since the program warned of the path's end (dispersion reference change).", "ωB97M-V on a cluster gave no energy for the path's start. A closed shell or a doublet on the cluster can't stand for the slab's spin."], "states": {"about": "All of these are r²SCAN+rVV10's, unless a key names another method. An atom's number is its place in the cell, and a bonded neighbour is any atom within about 1.3 times the sum of the covalent radii, which at a saddle can be a mere contact. Energies count from the surface before the step, with any arriving gas far away. Bader's charges are left out where their basins were doubtful, and on a slab with covalent bonds between like atoms, where their signs can mislead. Löwdin's are on another scale, and are too positive by the electrons that their orbitals miss, as their mean shows. Atoms' moments are Hirshfeld's. A slab's gap and edges are those of the whole thin slab at its k-points, surface states and underside included, so they aren't the material's own. Those points omit Γ, so they can overstate even the slab's gap, and serve only to compare states. The dipole is the whole cell's, and is positive where its positive end is on top.", "in_order": [{"state": "the surface before the step", "is": "a minimum", "lengths_Å": {"Si46–Si45": 2.34}, "bonded_neighbours_Å": {"Si45": "Si54 2.34, Si46 2.34, Si48 2.35, Si30 2.36", "Si46": "F64 1.60, Si37 2.34, Si45 2.34, Si43 2.35"}, "loewdin_charges_e": {"Si45": -0.1, "Si46": 0.73, "mean of all atoms": 0.05}, "gap_eV": {"r²SCAN+rVV10": 1.29, "HSE06-D3(BJ)": 1.73}, "band_edges_from_the_vacuum_eV": {"r²SCAN+rVV10": {"highest_filled": -6.8, "lowest_empty": -5.51}, "HSE06-D3(BJ)": {"highest_filled": -7.18, "lowest_empty": -5.45}}, "dipole_e_Å": -1.21}, {"state": "the arriving gas", "is": "an atom of Br", "bonded_neighbours_Å": {"Br73": "none"}, "loewdin_charges_e": {"Br73": 0.01, "mean of all atoms": 0.01}, "moments_muB": {"molecule": 1.0, "Br73": 1.0}}, {"state": "the path's start", "is": "a minimum", "energy_eV": -0.83, "lengths_Å": {"Si46–Br73": 2.4, "Si46–Si45": 2.4}, "bonded_neighbours_Å": {"Si45": "Si48 2.35, Si54 2.36, Si30 2.39, Si46 2.40", "Si46": "F64 1.63, Si45 2.40, Si37 2.40, Si43 2.43, Br73 2.40", "Br73": "Si46 2.40"}, "loewdin_charges_e": {"Si45": -0.06, "Si46": 0.75, "Br73": -0.2, "mean of all atoms": 0.05}, "gap_eV": {"r²SCAN+rVV10": 0.0, "HSE06-D3(BJ)": 0.0}, "dipole_e_Å": -1.36}, {"state": "the path's end", "is": "a minimum", "energy_eV": -1.16, "lengths_Å": {"Si46–Br73": 2.24, "Si46–Si45": 3.04}, "bonded_neighbours_Å": {"Si45": "Si48 2.34, Si54 2.34, Si30 2.35", "Si46": "F64 1.63, Br73 2.24, Si43 2.36, Si37 2.36", "Br73": "Si46 2.24"}, "loewdin_charges_e": {"Si45": -0.06, "Si46": 0.81, "Br73": -0.06, "mean of all atoms": 0.05}, "moments_muB": {"cell": 1.0, "Si45": 0.4}, "gap_eV": {"r²SCAN+rVV10": 0.45, "HSE06-D3(BJ)": 0.76}, "dipole_e_Å": -1.1}]}, "structures": {"about": "Positions in Å of the reacting groups and the atoms that hold them, with the vacuum along +z. The minima and saddles are r²SCAN+rVV10's. The slab is periodic in its plane, so two bonded atoms may be printed a cell apart.", "the path's start": "Si30 3.84 2.23 11.49; Si37 5.75 5.50 13.88; Si43 2.05 5.47 13.72; Si45 3.88 2.25 13.88; Si46 3.88 4.41 14.91; Si48 5.78 1.04 14.58; Si54 1.93 1.11 14.55; F64 2.96 4.93 16.16; Br73 5.35 3.58 16.61", "the path's end": "Si30 3.84 2.22 11.42; Si37 5.80 5.56 13.81; Si43 1.89 5.55 13.81; Si45 3.85 2.25 13.77; Si46 3.85 5.02 15.02; Si48 5.76 1.14 14.51; Si54 1.93 1.14 14.51; F64 3.84 6.30 16.01; Br73 3.85 3.48 16.64"}, "notes_on_the_results": {"doubts": ["In the path's start the total moment doesn't fit the number of electrons, since levels are partly filled over the k-points. That is no true spin state of one reacting site.", "The program warned of the electronic state or energy of the path's end (changed spin)."]}, "run_times": ["search for the step's paths with the learned potential PET-MAD and D3(BJ) (73 atoms): 1,316 s on 16 vCPUs (AMD EPYC).", "starts for a second search with the learned potential PET-MAD and D3(BJ) (73 atoms): 200 s on 8 vCPUs (AMD EPYC).", "searches for saddles and their ends with a learned potential, and not DFT (73 atoms): 54 s on one shared H100.", "single points on a second search's paths with the learned potential PET-MAD and D3(BJ) (73 atoms): 16 s on 4 vCPUs (AMD EPYC).", "r²SCAN+rVV10 relaxation, with the learned potential PET-MAD choosing the steps, 4 runs (72 to 73 atoms): 37 to 1,964 s each on 16 vCPUs (AMD EPYC, Intel Xeon).", "r²SCAN+rVV10 single point, with a search for lower electronic states, 6 runs (72 to 73 atoms): 61 to 339 s each on 16 vCPUs (AMD EPYC, Intel Xeon).", "r²SCAN+rVV10 relaxation of a molecule in the DFT code, with the learned potential PET-MAD choosing the steps (1 atoms): 313 s on 8 vCPUs (AMD EPYC 9755).", "r²SCAN+rVV10 single point of a molecule in the DFT code, with a search for lower electronic states (1 atoms): 397 s on 8 vCPUs (AMD EPYC 9755).", "r²SCAN+rVV10 search for saddles and their ends in the DFT code, with the learned potential PET-MAD choosing the steps, 3 runs (73 atoms): 1,038 to 5,220 s each on 16 vCPUs (AMD EPYC, Intel Xeon).", "search for the lowest product with the learned potential PET-MAD and D3(BJ) (73 atoms): 118 s on 16 vCPUs (AMD EPYC).", "first guesses at the step's saddles with the learned potential PET-MAD and D3(BJ) (73 atoms): 124 s on 16 vCPUs (AMD EPYC).", "relaxations with a learned potential, and not DFT (73 atoms): 19 s on one shared H100.", "checks of the proposed structures with the learned potential PET-MAD and D3(BJ) (73 atoms): 19 s on 8 vCPUs (Intel Xeon).", "rev-vdW-DF2 single point of a molecule in the DFT code, with a search for lower electronic states (1 atoms): 193 s on 8 vCPUs (AMD EPYC 9755).", "RPBE single point of a molecule in the DFT code, with a search for lower electronic states (1 atoms): 119 s on 8 vCPUs (Intel Xeon).", "HSE06-D3(BJ) single point of a molecule in the DFT code, with a search for lower electronic states (1 atoms): 175 s on 8 vCPUs (Intel Xeon).", "rev-vdW-DF2 single point, with a search for lower electronic states (72 atoms): 35 s on 16 vCPUs (AMD EPYC).", "RPBE single point, with a search for lower electronic states (72 atoms): 26 s on 16 vCPUs (AMD EPYC).", "HSE06-D3(BJ) single point, with a search for lower electronic states (72 atoms): 16 s on one H200.", "rev-vdW-DF2 single points on 2 structures in the DFT code, with a search for lower electronic states (73 atoms): 1,040 s on 16 vCPUs (Intel Xeon).", "RPBE single points on 2 structures in the DFT code, with a search for lower electronic states (73 atoms): 365 s on 16 vCPUs (Intel Xeon).", "HSE06-D3(BJ) single points on 2 structures in the DFT code, with a search for lower electronic states (73 atoms): 32 s on one H100.", "r²SCAN+rVV10 force constants by finite differences in the DFT code, 3 runs (72 to 73 atoms): 271 to 2,548 s each on 16 vCPUs (AMD EPYC, Intel Xeon).", "r²SCAN+rVV10 force constants by finite differences in the DFT code (1 atoms): 215 s on 8 vCPUs (AMD EPYC 9755).", "search for open lines to the bond with the learned potential PET-MAD and D3(BJ) (73 atoms): 699 s on 16 vCPUs (AMD EPYC).", "r²SCAN+rVV10 search for a direct attack in the DFT code, with the learned potential PET-MAD choosing the steps, 7 runs (73 atoms): 1,426 to 4,381 s each on 16 vCPUs (AMD EPYC, Intel Xeon).", "search for an intact product with the learned potential PET-MAD and D3(BJ) (73 atoms): 267 s on 16 vCPUs (AMD EPYC).", "single points of a molecule or a capped cluster in HSE06-D3(BJ), ωB97M-V, r²SCAN+rVV10, in a triple-zeta basis, in the DFT code, 3 runs (1 to 24 atoms): 3 to 72 s each on 8 vCPUs (AMD EPYC, AMD EPYC 9755).", "CCSD(T) of a molecule or a capped cluster in a triple-zeta basis, with MP2 in a quadruple-zeta one, in the DFT code (23 atoms): 197 s on 16 vCPUs (AMD EPYC).", "CCSD(T) of a molecule or a capped cluster in a triple-zeta basis, with MP2 in a quadruple-zeta one, in the DFT code (1 atoms): 4 s on 8 vCPUs (AMD EPYC).", "CCSD(T) of a molecule or a capped cluster in a triple-zeta basis, with MP2 in a quadruple-zeta one, in the DFT code (24 atoms): 410 s on 32 vCPUs (AMD EPYC)."]}